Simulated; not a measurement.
{"formula": "Na2BaTiSe4", "space_group": "I-42m", "property": "effective masses", "method": {"name": "r²SCAN+rVV10 without spin–orbit coupling or phonons, as the bare bands' conductivity masses, averaged over each edge's carriers at 300 K", "program": "The DFT code and BoltzTraP2 26.3.1", "known_error": "In our tests against HSE06 with spin–orbit coupling, r²SCAN's mean masses were 8% off for the electrons of 12 semiconductors and 13% off for the holes of nine, which were mostly too light."}, "notes": ["A carrier's mass is the harmonic mean over directions.", "The distance to the next band is the least at one k-point, among the states within 0.1 eV of the edge.", "Coordinates of k are in the reciprocal axes of the conventional cell.", "The remaining notes are on the crystal's structure and ground state.", "The gap in r²SCAN+rVV10 is typically 20 to 30% too narrow, by our tests."], "values": {"electron_mass_mₑ": 1.8, "electron_masses_by_direction_mₑ": {"in the ab plane": 1.5, "along c": 2.8}, "electron_density_of_states_mass_mₑ": 1.8, "effective_density_of_conduction_states_at_300_K_per_cm3": 6e+19, "conduction_bottom_at": "zone-boundary point k = (0, 0, 1)", "distance_to_the_next_conduction_band_eV": 0.1, "hole_mass_mₑ": 1.1, "hole_masses_by_direction_mₑ": {"in the ab plane": 1.0, "along c": 1.1}, "hole_density_of_states_mass_mₑ": 0.98, "effective_density_of_valence_states_at_300_K_per_cm3": 2.4e+19, "valence_top_at": "zone-boundary point k = (0, 0, 1)", "distance_to_the_next_valence_band_eV": 0.25}, "structure": {"cell": {"a": 7.452, "c": 8.216}, "sites": [["Na", "4d", 0, 0.5, 0.25], ["Ba", "2a", 0, 0, 0], ["Ti", "2b", 0, 0, 0.5], ["Se", "8i", 0.189, 0.189, 0.339]], "relaxed_in": "r²SCAN+rVV10", "starting_structure": "a calculated one from the Alexandria database"}, "ground_state": {"method": "r²SCAN+rVV10", "program": "dft", "energy_above_hull_meV_per_atom": 40, "magnetic_order": "none"}, "run_times": {"this_property": ["r²SCAN+rVV10 single point with band energies (8 atoms, 45 k-points, bands at 30 k-points): 6 s on 4 vCPUs (AMD EPYC).", "r²SCAN+rVV10 single point with band energies, 4 runs (8 atoms, 45 k-points): from 13 s (bands at 95 k-points) to 40 s (bands at 320 k-points) on 16 vCPUs (Intel Xeon), summing to 97 s.", "BoltzTraP2, band interpolation and Boltzmann transport (8 atoms, 5 bands, 217 irreducible k-points): 6 s on 4 vCPUs (AMD EPYC).", "Together these used 27 vCPU-minutes."]}}